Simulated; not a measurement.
{"material": "amorphous Hf₆₇La₂₃Ba₁₀ oxide", "family": "amorphous high-κ oxides", "design": {"base": "Hf", "second": "Ba", "second_percent": 10, "third": "La", "third_percent": 23, "fourth": null, "fourth_percent": 0, "nitrogen": 0}, "nominal_atomic_percent": {"Ba": 3.59, "Hf": 24.06, "La": 8.26, "O": 64.09}, "method": "One cell of this glass, which learned potentials quenched from the melt and DFT then relaxed. One cell's values scatter about the glass's. Springs kept the hot anions from pairing. So fast a quench leaves more disorder than a real glass has, and the composition may really crystallise or unmix. VASP then calculated the cells in r²SCAN+rVV10 at one k-point, without spin. A cell counts as relaxed if no force is over 0.15 eV/Å. A learned potential proposes how the ions follow a strain or a field, and directions in which it slides are pinned. That can leave one cell's modulus a fifth too high. The moduli are Voigt's averages, an upper bound. Neighbours are counted within 1.32 times the cation's usual distance to its three nearest anions, and their means are over the cations. The mean bond length averages each kind of bond's median. The formation energy is from the elements' crystals and molecules, whose runs had their own cutoff and k-meshes, with no correction. The electrons' responses are plain r²SCAN's. The spectrum is of independent electrons on a finer mesh, with the empty bands raised by HSE06's shift. Tauc's line is fitted where α is 30,000 to 200,000 per cm, and no gap is given where it ends well below the cells' lowest transitions. The index is at 633 nm, from ε∞ in a finite field, with that spectrum's dispersion.", "check_against_measurements": {"summary": "Against measurements on dense films and bulk glasses of oxides and oxynitrides, this method's mean error, and its root-mean-square error in a change, were: density 1% low and 5% (45 cases); Young's modulus 18% low and 21% (29 cases); index 1% high and 3% (34 cases); dielectric constant κ 3% low and 37% (76 cases); Tauc gap 13% low and 23% (31 cases, and 1 with no value). Over amorphous materials of all sorts, they were 1% high and 2% for 50 bond lengths, and 1% high and 13% for 53 coordination numbers. No formation energy or thermal conductivity was compared.", "properties": {"density": {"bar": "met", "least_change_taken_as_resolved": "12%"}, "Young's modulus": {"bar": "missed, with an error in a change of 21% (23% among films), against a bar of 11% and 64% for predicting no change", "least_change_taken_as_resolved": "26%"}, "refractive index": {"bar": "missed, with an error in a change of 4.1% among films, against a bar of 3.5% and 19% for predicting no change", "least_change_taken_as_resolved": "7%"}, "dielectric constant κ": {"bar": "missed, with an error in a change of 37% (45% among films), against a bar of 15% and 90% for predicting no change", "least_change_taken_as_resolved": "57%"}, "Tauc gap": {"bar": "missed, with an error in a change of 23%, against a bar of 9% and 39% for predicting no change", "least_change_taken_as_resolved": "26%"}, "mean bond length": {"bar": "missed, with an error in a change of 2.7% among films, against a bar of 2% and 22% for predicting no change", "least_change_taken_as_resolved": "4%"}, "mean coordination number": {"bar": "missed, with an error in a change of 13% (15% among films), against a bar of 10% and 69% for predicting no change", "least_change_taken_as_resolved": "17%"}}}, "atoms_in_the_cell": {"Ba": 3, "Hf": 24, "La": 8, "O": 63}, "density_g_per_cm3": 8.185, "youngs_modulus_gpa": 124.551, "mean_coordination": 6.686, "mean_bond_length_angstrom": 2.268, "formation_energy_ev_per_atom": -3.737, "bulk_modulus_gpa": 120.268, "shear_modulus_gpa": 46.915, "failures": [], "structure_from_the_learned_potential": {"cubic_cell_side_angstrom": 11.188, "positions_angstrom": {"Ba": [[7.765, 6.436, 5.115], [2.7, 4.353, 7.45], [8.774, 7.933, 9.756]], "Hf": [[2.771, 1.187, 11.096], [5.254, 6.903, 9.234], [5.124, 1.412, 8.595], [3.326, 7.359, 1.928], [6.331, 8.588, 2.806], [8.401, 1.283, 4.872], [0.057, 0.842, 7.137], [5.684, 10.66, 5.217], [5.977, 5.386, 1.855], [0.62, 9.053, 1.565], [9.41, 9.494, 4.896], [3.588, 10.755, 2.665], [8.869, 10.073, 1.639], [4.963, 3.163, 4.944], [6.476, 4.268, 7.509], [1.622, 7.233, 10.114], [9.29, 5.979, 1.792], [7.409, 4.473, 10.552], [3.838, 4.221, 10.795], [8.317, 1.152, 10.057], [11.138, 10.925, 10.231], [1.423, 9.874, 4.659], [2.072, 1.83, 4.769], [0.329, 7.296, 7.091]], "La": [[10.259, 2.026, 1.983], [1.781, 4.564, 2.528], [6.272, 1.87, 2.081], [10.323, 3.983, 5.364], [3.046, 9.838, 7.663], [4.013, 7.224, 5.272], [5.268, 9.849, 10.833], [10.897, 4.293, 10.196]], "O": [[5.651, 3.888, 3.226], [3.998, 1.427, 4.057], [0.765, 1.513, 10.812], [4.443, 7.504, 7.504], [7.819, 4.469, 1.468], [3.651, 2.503, 9.617], [9.639, 1.824, 6.271], [6.865, 2.877, 9.014], [2.733, 2.996, 0.877], [5.804, 10.706, 3.161], [2.583, 6.424, 3.535], [1.48, 7.173, 1.05], [10.774, 10.799, 1.215], [1.88, 7.937, 8.3], [3.69, 7.631, 10.461], [4.433, 0.755, 1.155], [8.176, 0.907, 0.972], [8.068, 4.234, 6.378], [6.031, 8.623, 4.899], [5.382, 5.059, 5.887], [1.961, 0.224, 6.088], [3.718, 9.891, 4.769], [9.871, 8.103, 1.309], [0.978, 10.784, 8.498], [9.148, 10.456, 10.468], [1.006, 2.528, 6.556], [9.115, 5.644, 10.81], [3.844, 5.453, 1.285], [0.625, 2.815, 3.707], [6.425, 1.6, 4.841], [0.605, 5.544, 6.397], [2.035, 5.168, 10.148], [0.544, 8.972, 10.608], [4.523, 9.031, 1.765], [9.213, 0.133, 3.405], [7.455, 6.739, 2.46], [7.8, 10.59, 5.624], [8.889, 2.763, 3.644], [2.26, 9.0, 2.869], [5.021, 2.76, 7.022], [7.137, 5.724, 8.74], [9.749, 7.995, 6.27], [9.862, 5.644, 3.644], [10.015, 1.023, 8.86], [1.751, 0.325, 3.406], [6.485, 0.439, 9.719], [1.695, 8.304, 5.862], [6.332, 8.527, 9.381], [11.085, 6.543, 9.016], [8.958, 2.99, 10.619], [5.699, 3.586, 0.381], [11.001, 9.175, 3.568], [4.687, 4.896, 9.026], [7.135, 9.303, 1.019], [3.758, 0.039, 9.522], [2.282, 10.602, 0.857], [3.02, 3.664, 4.873], [5.039, 0.019, 7.091], [5.099, 6.909, 3.039], [6.169, 6.125, 11.135], [10.848, 10.613, 5.743], [8.269, 8.97, 3.348], [10.901, 4.457, 1.275]]}}, "structure_relaxed_by_dft": {"cubic_cell_side_angstrom": 11.14, "positions_angstrom": {"Ba": [[7.709, 6.404, 5.101], [2.704, 4.353, 7.425], [8.736, 7.912, 9.652]], "Hf": [[2.742, 1.182, 11.039], [5.23, 6.866, 9.201], [5.096, 1.401, 8.563], [3.324, 7.338, 1.883], [6.315, 8.547, 2.788], [8.372, 1.276, 4.862], [0.074, 0.84, 7.117], [5.682, 10.614, 5.205], [5.962, 5.351, 1.85], [0.622, 9.02, 1.561], [9.379, 9.437, 4.882], [3.586, 10.722, 2.665], [8.835, 10.021, 1.631], [4.944, 3.146, 4.928], [6.445, 4.248, 7.488], [1.594, 7.197, 10.074], [9.267, 5.967, 1.771], [7.395, 4.456, 10.502], [3.832, 4.185, 10.757], [8.274, 1.144, 10.007], [11.086, 10.88, 10.205], [1.426, 9.825, 4.638], [2.056, 1.829, 4.747], [0.326, 7.266, 7.058]], "La": [[10.198, 2.039, 1.956], [1.78, 4.552, 2.523], [6.261, 1.853, 2.094], [10.289, 3.975, 5.327], [3.043, 9.798, 7.624], [3.984, 7.183, 5.236], [5.234, 9.806, 10.79], [10.877, 4.25, 10.14]], "O": [[5.656, 3.873, 3.226], [3.986, 1.415, 4.027], [0.734, 1.552, 10.777], [4.318, 7.397, 7.495], [7.806, 4.448, 1.452], [3.608, 2.493, 9.567], [9.621, 1.823, 6.245], [6.852, 2.855, 8.977], [2.733, 2.975, 0.893], [5.797, 10.676, 3.152], [2.568, 6.411, 3.504], [1.455, 7.136, 1.045], [10.728, 10.769, 1.215], [1.811, 7.972, 8.291], [3.673, 7.599, 10.45], [4.402, 0.75, 1.137], [8.136, 0.913, 0.965], [8.053, 4.209, 6.37], [6.003, 8.572, 4.882], [5.361, 5.039, 5.863], [1.951, 0.22, 6.058], [3.706, 9.852, 4.754], [9.82, 8.072, 1.308], [1.016, 10.776, 8.494], [9.1, 10.4, 10.439], [1.024, 2.532, 6.543], [9.067, 5.648, 10.753], [3.835, 5.42, 1.279], [0.603, 2.799, 3.693], [6.389, 1.586, 4.843], [0.631, 5.522, 6.353], [2.05, 5.132, 10.091], [0.503, 8.923, 10.558], [4.509, 9.013, 1.766], [9.17, 0.128, 3.395], [7.43, 6.709, 2.446], [7.773, 10.535, 5.619], [8.797, 2.759, 3.618], [2.264, 8.964, 2.852], [4.992, 2.745, 6.993], [7.107, 5.73, 8.687], [9.689, 7.948, 6.273], [9.822, 5.638, 3.635], [9.964, 0.992, 8.813], [1.74, 0.324, 3.385], [6.452, 0.425, 9.675], [1.694, 8.253, 5.836], [6.28, 8.509, 9.279], [11.05, 6.47, 8.972], [8.93, 2.971, 10.575], [5.694, 3.565, 0.382], [10.952, 9.138, 3.543], [4.71, 4.842, 8.992], [7.095, 9.266, 1.004], [3.741, 0.042, 9.481], [2.239, 10.537, 0.82], [3.005, 3.659, 4.833], [5.036, 0.015, 7.066], [5.073, 6.885, 3.002], [6.127, 6.098, 11.082], [10.805, 10.552, 5.739], [8.236, 8.929, 3.338], [10.853, 4.46, 1.275]]}}, "run_times": ["melt and quench on the learned potential PET-MAD-S 1.6 (with VASP's single points, to correct its pressure), 6 runs (97 to 100 atoms): 8,253 to 9,124 s each on 4 vCPUs (AMD EPYC).", "r²SCAN+rVV10 relaxation in VASP, 6 runs (97 to 100 atoms): 469 to 2,163 s each on 16 vCPUs (AMD EPYC, Intel Xeon).", "r²SCAN response to a field in VASP, 4 runs (98 to 100 atoms): 1,581 to 5,812 s each on 16 vCPUs (AMD EPYC, Intel Xeon).", "r²SCAN+rVV10 force constants in VASP, 4 runs (98 to 100 atoms): 1,235 to 1,887 s each on 16 vCPUs (AMD EPYC).", "r²SCAN+rVV10 elastic constants in VASP, 6 runs (97 to 100 atoms): 2,081 to 6,362 s each on 16 vCPUs (AMD EPYC).", "HSE06 levels in VASP, 4 runs (98 to 100 atoms): 406 to 781 s each on 16 vCPUs (AMD EPYC).", "r²SCAN optical spectrum in VASP, 4 runs (98 to 100 atoms): 1,144 to 1,512 s each on 16 vCPUs (AMD EPYC, Intel Xeon)."]}